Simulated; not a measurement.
{"material": "amorphous Hf₅₃Zr₄₇ oxynitride with 13% N", "nominal_atomic_percent": {"Hf": 18.42, "N": 8.48, "O": 56.77, "Zr": 16.33}, "how_its_cells_were_made": "The learned potential PET-MAD-S 1.6 cooled 6 melts of about 99 atoms (starting temperature 4300 to 4500 K) at 95 to 290 K/ps, with its pressure corrected to DFT's, to 45% of their starting temperature, and then to 300 K in a few ps. VASP, in r²SCAN+rVV10 without spin, then relaxed each glass's atoms and volume at 0 K. Springs kept the hot anions from pairing. So fast a quench leaves more disorder than a real glass has, and the composition may really crystallise or unmix.", "cell": "Number 1 of 6. One cell's values scatter about the glass's.", "atoms_in_the_cell": {"Hf": 18, "N": 8, "O": 56, "Zr": 16}, "structure": {"method": "A learned potential's quench, last relaxed in r²SCAN+rVV10 by our DFT code.", "cubic_cell_side_angstrom": 10.68, "positions_angstrom": {"Hf": [[9.6, 0.79, 6.28], [9.0, 7.91, 3.95], [6.21, 0.71, 10.58], [3.33, 9.42, 0.47], [5.34, 0.67, 5.51], [3.57, 8.27, 5.1], [0.38, 3.57, 8.17], [1.63, 2.79, 4.9], [6.09, 8.41, 3.31], [9.04, 9.97, 1.28], [5.49, 3.89, 0.13], [3.93, 2.42, 2.54], [4.94, 9.28, 7.88], [8.01, 8.8, 6.85], [6.66, 3.56, 4.86], [4.26, 2.87, 7.74], [10.68, 10.05, 9.09], [2.04, 10.57, 6.62]], "N": [[0.74, 5.79, 8.4], [4.91, 9.93, 9.84], [2.29, 2.95, 1.3], [3.93, 0.77, 6.98], [4.91, 8.23, 1.48], [5.62, 5.03, 5.66], [4.88, 9.69, 4.37], [0.1, 3.33, 3.66]], "O": [[8.39, 1.62, 4.83], [5.41, 2.17, 4.08], [9.93, 5.98, 3.04], [5.69, 4.16, 8.67], [9.28, 4.16, 9.18], [7.25, 1.98, 9.43], [9.44, 7.67, 7.87], [6.45, 10.19, 6.76], [9.65, 0.5, 10.38], [0.68, 0.98, 5.22], [6.71, 8.12, 8.33], [4.85, 4.29, 2.14], [2.71, 4.1, 3.71], [7.77, 9.44, 2.89], [2.07, 8.9, 2.09], [3.55, 5.0, 10.57], [8.26, 4.18, 6.0], [10.46, 0.56, 2.46], [2.02, 6.08, 1.96], [0.71, 0.94, 7.73], [8.07, 4.02, 3.41], [9.37, 9.5, 5.38], [2.81, 1.37, 3.94], [4.33, 6.81, 3.79], [3.72, 5.35, 7.48], [0.4, 2.58, 9.97], [0.83, 9.08, 7.48], [3.15, 0.5, 1.54], [7.32, 7.95, 5.12], [5.02, 7.64, 6.38], [9.94, 6.71, 5.43], [2.36, 3.18, 8.56], [10.18, 8.63, 2.46], [6.21, 2.44, 6.64], [7.49, 6.82, 2.83], [5.45, 2.0, 1.22], [0.5, 4.02, 6.15], [7.33, 9.67, 0.22], [3.15, 8.92, 7.07], [3.23, 3.29, 6.04], [8.08, 1.29, 1.43], [7.65, 5.64, 8.08], [1.85, 10.53, 9.98], [4.39, 2.15, 9.69], [5.76, 5.96, 0.48], [2.21, 6.7, 5.59], [9.73, 3.49, 1.43], [7.46, 3.99, 0.46], [10.37, 5.82, 0.52], [2.28, 7.71, 10.46], [10.26, 8.67, 10.56], [9.33, 2.39, 7.52], [4.57, 7.27, 9.06], [9.0, 10.33, 7.84], [1.94, 9.5, 4.81], [8.08, 6.91, 0.07]], "Zr": [[7.63, 3.56, 7.88], [9.16, 2.1, 3.01], [1.63, 10.59, 3.1], [4.1, 6.19, 1.77], [9.06, 2.45, 10.52], [6.21, 7.88, 10.48], [3.63, 5.18, 5.31], [0.97, 4.28, 1.96], [9.72, 4.76, 4.76], [9.32, 6.25, 9.28], [8.38, 5.45, 1.63], [2.32, 1.87, 10.28], [5.72, 6.16, 7.52], [0.6, 7.18, 6.85], [0.71, 7.51, 1.24], [2.83, 6.1, 9.18]]}}, "density": {"method": "The volume that VASP's r²SCAN+rVV10 gave after the learned potential's quench.", "known_error": "It was 4% from the measured density (root mean square) in 45 oxide glasses and dense films.", "g_per_cm3": 7.74}, "thermal_conductivity": {"method": "Calculated by the harmonic theory of Allen and Feldman, in r²SCAN+rVV10 without spin, by our plane-wave PAW DFT code. That relaxed the cell's atoms again at its volume, to 0.003 eV/Å, and found its force constants by perturbation theory, at 500 eV and Γ. They were interpolated to 4×4×4 wavevectors, with the long-ranged forces of the Born charges. A mode's diffusivity sums its couplings to the others by the heat flux, and we gave that sum's delta function a Gaussian's standard deviation of 1.2 meV, which is four spacings of the lower half of the modes. The modes have Bose–Einstein statistics, and the structure is frozen at every temperature. Anharmonicity, the long free paths of sound waves, any electrons' heat and a film's interfaces are left out.", "known_error": "It usually reads low, and it failed its check on films. For about 55 bulk oxide glasses at room temperature, it gave a median 0.8 of the measured value, and 0.65 to 1.1 for eight in ten. About a quarter of those were measured as diffusivities, which we multiplied by our own heat capacities. For 19 oxide and nitride films the median was 0.8 too, but that range was 0.5 to 1.6, and it predicted the changes between one laboratory's films no better than assuming none. In–Zn and In–Ga–Zn oxides read 0.45 to 0.75, and no oxide of Hf or Zr could be checked. Other temperatures are nearly unchecked, and the cold values can be much lower still, as Si₃N₄'s was at 100 K.", "at_300_k_w_per_m_k": 0.907, "along_x_y_and_z_at_300_k_w_per_m_k": [0.868, 0.935, 0.917], "by_temperature_w_per_m_k": {"100 K": 0.428, "150 K": 0.608, "200 K": 0.742, "250 K": 0.838, "300 K": 0.907, "400 K": 0.991, "500 K": 1.04, "600 K": 1.07}}, "dielectric_response": {"method": "Perturbation theory in r²SCAN+rVV10 by our DFT code, on a shifted 2×2×2 mesh, with the ions' part from the harmonic modes at Γ. One soft mode can dominate that part in a cell.", "known_error": "These weren't themselves checked against measurements. In 356 oxide cells both constants were a median 2% above those of a method in VASP, whose static constant erred by about 25% against measured oxides. That one was 1.6 to 1.8 times too high for five of nine films with much La or Zr, and only 0.4 to 0.6 of the four highest measured constants, those of Nb₂O₅, SrTa₂O₆, LaLuO₃ and a bismuth borate.", "electronic_dielectric_constant": 5.01, "static_dielectric_constant": 22.9, "mean_born_charges_e": {"Hf": 5.05, "N": -3.23, "O": -2.62, "Zr": 5.11}}, "notes_on_the_results": {"remarks": ["1 of the 6 melts showed Bragg peaks at first, and ended amorphous only when cooled again, faster."]}, "run_times": ["r²SCAN+rVV10 relaxation, perturbation theory with a field and Allen–Feldman sums in our DFT code (98 atoms): 708 s on 16 vCPUs (AMD EPYC)."]}